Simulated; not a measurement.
{"formula": "V2CrFe", "space_group": "Fm-3m", "property": "magnetocrystalline anisotropy and orbital moments", "method": {"name": "r²SCAN with spin–orbit coupling, by second variation with a local stand-in for r²SCAN's exchange–correlation kernel in the spins' response", "program": "dft", "known_error": "We haven't tested its orbital moments against measurements."}, "notes": ["In the calculated order, spins are opposed in all of the Cr–V pairs at 2.55 Å and in all of the Fe–V pairs at 2.55 Å. The real crystal's pattern can be another.", "Orbital moments are means over a site's atoms, within atomic spheres, in second variation, and positive where parallel to the atom's spin.", "The finest k-mesh has 729 points, with 41 empty bands and a smearing of 0.1 eV.", "The remaining notes are on the crystal's structure and ground state.", "r²SCAN puts the magnetic metals Cr, Fe and Co too low in energy beside many of their compounds, so one that has been made can seem unstable, most of all where that element is among its competing phases.", "r²SCAN can give a metal moments that are too large, or that the real one lacks, and can choose the wrong order."], "structure": {"cell": {"a": 5.881}, "sites": [["V", "8c", 0.25, 0.25, 0.25], ["Cr", "4a", 0, 0, 0], ["Fe", "4b", 0.5, 0.5, 0.5]], "relaxed_in": "r²SCAN", "starting_structure": "a calculated one from the Open Quantum Materials Database"}, "values": {"anisotropy_constant_MJ_per_m3": null, "spin_magnetisation_T": 0.13, "orbital_moments_μB": {"spins along a": {"V": -0.023, "Cr": -0.007, "Fe": 0.034}}}, "ground_state": {"method": "r²SCAN", "program": "dft", "energy_above_hull_meV_per_atom": 8, "magnetic_order": "ferrimagnetic"}, "notes_on_the_results": {"notes": ["Spin–orbit coupling is added to the collinear state by second variation. In r²SCAN the spin moments within atomic spheres are V −1.47, Cr 1.80, Fe 2.32 μB.", "The crystal and its order are cubic, so to second order in the coupling no direction is favoured. The fourth-order constant that is left isn't calculated. In a metal it is usually some hundredths of a MJ/m³, but can be much more where an atom has a large orbital moment."]}, "run_times": {"this_property": ["r²SCAN single point with force-theorem magnetic anisotropy (4 atoms, 9×9×9 k-mesh, spin-polarised): 12 s on 4 vCPUs (AMD EPYC)."]}}